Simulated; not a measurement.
{"formula": "Mg2NiIn", "space_group": "P6_3/mmc", "property": "plasma frequency and Fermi velocity", "method": {"name": "r²SCAN", "program": "The DFT code and BoltzTraP2 26.3.1", "known_error": "In our tests on 28 metals, its plasma frequencies missed the measured ones by 13% in the median and were mostly too high, most of all in the magnets Fe and FeSn, at 1.7 and 2.6 times the measured."}, "notes": ["BoltzTraP2 interpolated the bands from 135 irreducible k-points. The sums over the Fermi surface are at 300 K, without spin–orbit coupling. The plasma frequency is Drude's, unscreened. All electrons are taken to have one mean free path λ, which isn't calculated. Correlations that make electrons heavier are left out."], "values": {"plasma_frequency_eV": 5.08, "rms_fermi_velocity_1e5_m_per_s": 7.05, "resistivity_times_mean_free_path_1e-16_ohm_m2": 14.1, "lowest_plasma_frequency_eV": 3.71, "highest_plasma_frequency_eV": 5.64, "resistivity_times_mean_free_path_along_best_axis_1e-16_ohm_m2": 12.0, "resistivity_times_mean_free_path_along_worst_axis_1e-16_ohm_m2": 22.2}, "structure": {"cell": {"a": 4.485, "c": 8.423}, "sites": [["Mg", "4f", "1/3", "2/3", 0.577], ["Ni", "2c", "1/3", "2/3", 0.25], ["In", "2b", 0, 0, 0.25]], "relaxed_in": "r²SCAN", "starting_structure": "a calculated one from the Open Quantum Materials Database"}, "ground_state": {"method": "r²SCAN", "program": "dft", "energy_above_hull_meV_per_atom": 3, "magnetic_order": "none"}, "notes_on_the_results": {"notes": ["The plasma frequency is 5.64 eV in the ab plane and 3.71 along c, with a root mean square of 5.08. On their own k-mesh, these sums have 0.36 states per eV and atom at the Fermi level.", "The resistivity times λ is 12.0 × 10⁻¹⁶ Ω m² in the ab plane and 22.2 along c, with a harmonic mean of 14.1."]}, "run_times": {"this_property": ["r²SCAN single point with band energies, 2 runs (8 atoms, 405 k-points): 17 s (bands at 64 k-points) and 22 s (bands at 135 k-points) on 4 vCPUs (AMD EPYC).", "r²SCAN single point with band energies (8 atoms, 405 k-points, bands at 320 k-points): 14 s on 16 vCPUs (AMD EPYC).", "BoltzTraP2, band interpolation and Boltzmann transport, 2 runs (8 atoms, 6 bands): 10 s (64 irreducible k-points) and 12 s (135 irreducible k-points) on 4 vCPUs (Intel Xeon).", "Together these used 7.8 vCPU-minutes."]}}